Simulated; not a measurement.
{"formula": "RbNbBr6", "space_group": "F-43m", "property": "band gap", "method": {"name": "HSE06, without phonons or spin–orbit coupling, but for the values that name the coupling", "program": "dft", "known_error": "We have no test on such crystals, and in our tests on other compounds of early transition metals HSE06 was usually wider than the measured gap, mostly an edge of absorption, by 0.4 to 1.0 eV."}, "caution": "The crystal's structure or ground state is in some doubt; see the notes after the results.", "values": {"band_gap_eV": 2.21, "gap_type": "indirect, but nearly direct", "valence_top_at": "Γ", "conduction_bottom_at": "X", "least_direct_gap_eV": 2.22, "least_direct_gap_at": "X", "band_gap_with_spin_orbit_eV": 2.12}, "structure": {"cell": {"a": 10.413}, "sites": [["Rb", "4a", 0, 0, 0], ["Nb", "4c", 0.25, 0.25, 0.25], ["Br", "24g", 0.0073, 0.25, 0.25]], "relaxed_in": "r²SCAN+rVV10", "starting_structure": "a calculated one, made by putting other elements into a structure from the Materials Project or the Crystallography Open Database and relaxing it with the learned potential PET-OMat"}, "ground_state": {"method": "r²SCAN+rVV10", "program": "dft", "energy_above_hull_meV_per_atom": 30, "band_gap_eV": 1.53, "magnetic_order": "none"}, "notes_on_the_results": {"notes": ["The gap with spin–orbit coupling is HSE06's, less the 0.09 eV that the coupling takes from the gap in r²SCAN on this structure.", "The remaining notes are on the crystal's structure and ground state.", "The crystal lies 30 meV per atom above another structure of this formula, one built by analogy with a form of RbNbCl₆, in space group C2/c."]}, "run_times": {"this_property": ["HSE06 single point with band energies (8 atoms, 3×3×3 k-mesh, bands at 3 k-points): 16 s on 16 vCPUs (Intel Xeon).", "r²SCAN single point, 2 runs (8 atoms): 4 s (3×3×3 k-mesh) and 6 s (5×5×5 k-mesh) on 4 vCPUs (AMD EPYC).", "r²SCAN single point with band energies, 2 runs (8 atoms, 3×3×3 k-mesh): 5 s (bands at 6 k-points) and 8 s (bands at 21 k-points) on 4 vCPUs (AMD EPYC).", "r²SCAN+SOC single point with band energies (8 atoms, 3×3×3 k-mesh, with a search for the band edges over many further k-points): 13 s on 16 vCPUs (Intel Xeon).", "Together these used 9.3 vCPU-minutes.", "Of these, the runs added for a study of the band edges with spin–orbit coupling (methods run: r²SCAN, r²SCAN+SOC) used 5.0 vCPU-minutes.", "A calculation may also rest on runs that weren't added for it."]}}